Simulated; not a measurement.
{"formula": "CaMnSi2O6", "space_group": "C2/c", "property": "band gap and magnetic moments under pressure", "method": {"name": "r²SCAN+U (U = 1.7 eV on Mn), from cells of slightly less and more volume with the shape and atoms relaxed, at 0 K", "program": "dft", "known_error": "In our tests of r²SCAN on nine mostly stiff crystals without moments, the gap's dE/d ln V was on average 1.0 eV from the measured one and its dE/dP 7 meV per GPa, though a soft crystal's error per GPa can be many times that, and those tests say nothing of a magnet's slopes."}, "notes": ["The remaining notes are on the crystal's structure and ground state.", "In our tests on oxides of divalent Mn or Ni, the gap in r²SCAN with a U was mostly too narrow, by up to 1.8 eV.", "r²SCAN+U can choose the wrong magnetic order, or give one to a crystal that really has none."], "caution": "Some of these results are doubtful; see the notes after them.", "values": {"gap_slope_with_pressure_meV_per_GPa": -11.1, "gap_slope_with_log_volume_eV": 1.12, "least_direct_gap_slope_with_log_volume_eV": -0.89, "log_moment_slope_with_log_volume": 0.07, "hydrostatic_bulk_modulus_GPa": 101}, "measured": ["The measured bulk modulus is 97.3 GPa, by high-pressure x-ray diffraction, on a single crystal (Nestola et al., American Mineralogist, 2010).", "A bulk modulus that is fitted to volumes under pressure depends on how fast the fit lets it rise with pressure, and can be off by several per cent. At room temperature it also tends to lie below its value at 0 K.", "Measured: bulk modulus 97.3 GPa (single crystal, high-pressure single-crystal X-ray diffraction)."], "structure": {"cell": {"a": 9.956, "b": 9.116, "c": 5.279, "beta": 104.95}, "sites": [["Ca", "4e", 0, 0.198, 0.25], ["Mn", "4e", 0, 0.5938, 0.25], ["Si", "8f", 0.2123, 0.0923, 0.7621], ["O", "8f", 0.121, 0.4061, 0.1551], ["O", "8f", 0.1363, 0.2437, 0.67], ["O", "8f", 0.1518, 0.0195, 0.0022]], "relaxed_in": "r²SCAN+U (U = 1.7 eV on Mn)", "starting_structure": "a measured one from the Crystallography Open Database"}, "ground_state": {"method": "r²SCAN+U", "program": "dft", "energy_above_hull_meV_per_atom": 0, "band_gap_eV": 3.69, "magnetic_order": "antiferromagnetic"}, "notes_on_the_results": {"notes": ["With 2% less and more volume (steps of 0.02 in ln V), and the shape and atoms relaxed, in the same magnetic order, the pressure changes by +2.18 and −1.85 GPa, which is a bulk modulus of 101 GPa. Each 1% of volume changes a by 0.33%, b by 0.41% and c by 0.40%, and the angles too.", "The r²SCAN+U gap changes by −23 meV when squeezed and by +22 meV when stretched, so dE/d ln V is 1.12 eV and dE/dP is −11.1 meV per GPa.", "The least direct gap changes by +21 meV when squeezed and by −15 meV when stretched, so its dE/d ln V is −0.89 eV and its dE/dP is 8.9 meV per GPa.", "The integral of the spin density's size, which is 0.49 μB per atom, changes by −0.14% when squeezed and by +0.14% when stretched, so d ln m/d ln V is 0.07.", "A slope of under 1 eV in the volume is within the method's error, so even its sign is unsure."]}, "run_times": {"this_property": ["r²SCAN+U relaxation in a fixed cell, 7 runs (20 atoms, 180 k-points, spin-polarised): from 40 s (2 steps) to 80 s (6 steps) on 16 vCPUs (AMD EPYC), summing to 7.2 min.", "r²SCAN+U single point with band energies, 3 runs (20 atoms, 180 k-points, bands at 58 k-points, spin-polarised): 35 to 39 s each on 16 vCPUs (AMD EPYC), summing to 1.8 min.", "Together these used 2.4 vCPU-hours."]}}